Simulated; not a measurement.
{"formula": "Sr3Cu2P4", "space_group": "C2/m", "property": "electric field gradients and quadrupole couplings", "method": {"name": "r²SCAN", "program": "dft", "known_error": "In our tests on 74 crystals, 83 quadrupole couplings of various elements lay typically 10% from the measured ones, and within 25% four times in five, though small ones can be far off."}, "notes": ["The gradients are for atoms at rest. Vzz is the tensor's principal value of largest size. A coupling is the size of eQVzz/h, for the isotope's tabulated quadrupole moment Q (Stone, IAEA, INDC(NDS)-0833, 2021). A site's number counts its element's sites in the structure's order."], "values": {"sites": {"Sr1": {"Vzz_1e21_V_per_m2": -7.56, "asymmetry": 0.02, "isotope": "87Sr", "quadrupole_coupling_size_MHz": 55.8, "highest_NQR_line_MHz": 9.29}, "Sr2": {"Vzz_1e21_V_per_m2": -3.19, "asymmetry": 0.49, "isotope": "87Sr", "quadrupole_coupling_size_MHz": 23.5, "highest_NQR_line_MHz": 3.84}, "Cu": {"Vzz_1e21_V_per_m2": 7.41, "asymmetry": 0.8, "Vzz_axis": "at 86° to its shortest bond (to P)", "isotope": "63Cu", "quadrupole_coupling_size_MHz": 39.4, "highest_NQR_line_MHz": 21.7}, "P1": {"Vzz_1e21_V_per_m2": -2.65, "asymmetry": 0.34}, "P2": {"Vzz_1e21_V_per_m2": 10.5, "asymmetry": 0.72}}}, "structure": {"cell": {"a": 11.372, "b": 4.066, "c": 8.559, "beta": 100.96}, "sites": [["Sr", "2a", 0, 0, 0], ["Sr", "4i", 0.3605, 0, 0.344], ["Cu", "4i", 0.3662, 0, 0.7344], ["P", "4i", 0.0874, 0, 0.3562], ["P", "4i", 0.2783, 0, 0.9511]], "relaxed_in": "r²SCAN", "starting_structure": "a calculated one from the Alexandria database"}, "ground_state": {"method": "r²SCAN", "program": "dft", "energy_above_hull_meV_per_atom": 44, "magnetic_order": "none"}, "notes_on_the_results": {"notes": ["By Löwdin's projections, Cu's d orbitals hold 9.70 electrons, and dxy + dx²−y² − (dxz + dyz)/2 − dz² is −0.09, with z along the axis of Vzz. These counts move charge from anions to cations, so they compare only between sites with like neighbours, and to about 0.03 electron. A positive imbalance makes Vzz more positive, but uneven p orbitals, which aren't counted, often outweigh it.", "At Sr1, Sr2, P1 and P2, a coarser mesh of k-points may change the gradient by up to a quarter, or by 0.04 × 10²¹ V/m² where it is small."]}, "run_times": {"this_property": ["r²SCAN single point with electric field gradients, 2 runs (9 atoms): 18 s (1,176 k-points) and 28 s (2,400 k-points) on 16 vCPUs (AMD EPYC).", "r²SCAN single point (9 atoms, 480 k-points): 12 s on 16 vCPUs (AMD EPYC).", "Together these used 15 vCPU-minutes."]}}